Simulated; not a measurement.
{"title": "an adsorbed Re atom taking Cl from the terrace, and leaving as ReCl, on Re(0001) with 1 Cl on the cell's terrace", "sort": "a metal adatom's uptake of a ligand, and its desorption", "process": "chemical etching, by neutral molecules or atoms in a vacuum, with no ions, light or solvent", "equation": "*Re + *Cl → ReCl(g)", "notation": "A star marks an atom or group that is bound to the metal, and (g) one molecule in the gas. The adatom is written with every ligand that touches it, whether or not that also touches the terrace.", "surface": "Re(0001), with one Re adatom as *Re, and 1 further Cl on the terrace in each cell (1.0 per nm²). A learned potential relaxed 240 arrangements, and DFT 3 of the lowest that have just those ligands on the adatom, a further Cl near it and a whole terrace. The lowest that kept those ligands and the terrace in DFT is used, and another form may be lower.", "series": [{"series": "A metal's adatom takes a ligand from the terrace and desorbs (the element that it takes: Cl; the atoms of that element that it already has: 0; its other ligands, which are O atoms: 0; the atoms of that element on the cell's terrace: 1)", "what_changes": "the metal and its face", "here": "Re on Re(0001)"}, {"series": "A metal's adatom takes a ligand from the terrace and desorbs (the metal and its face: Re on Re(0001); the atoms of that element that it already has: 0; its other ligands, which are O atoms: 0; the atoms of that element on the cell's terrace: 1)", "what_changes": "the element that it takes", "here": "Cl"}, {"series": "A metal's adatom takes a ligand from the terrace and desorbs (the metal and its face: Re on Re(0001); the element that it takes: Cl; its other ligands, which are O atoms: 0; the atoms of that element on the cell's terrace: 1)", "what_changes": "the atoms of that element that it already has", "here": 0}, {"series": "A metal's adatom takes a ligand from the terrace and desorbs (the metal and its face: Re on Re(0001); the element that it takes: Cl; the atoms of that element that it already has: 0; the atoms of that element on the cell's terrace: 1)", "what_changes": "its other ligands, which are O atoms", "here": 0}], "method": {"slab": "The slab was cut from the bulk crystal, with 4 atomic layers. The lowest 2 are held at the bulk's places. For this record DFT relaxed all but the 32 held atoms of the slab's 66 (Re₆₅Cl), in a periodic cell of 11.01 by 11.01 Å at 120° (1.05 nm²) that is 22.5 Å high.", "dft": "Plane-wave PAW DFT, with a cutoff of 510 eV (around which the plane waves fade out), a 3×3 mesh of k-points centred on Γ, Gaussian smearing of 0.2 eV and a dipole correction. Each gas is one molecule in a box, at the same cutoff. Structures were converged on r²SCAN+rVV10's own forces, to 0.03 eV/Å unless a doubt says otherwise, by our optimiser, in which a learned potential only chooses the next point. Each energy is then a single point with a search for lower electronic states, magnetic ones included. The values in rev-vdW-DF2 and RPBE are such single points on r²SCAN+rVV10's structures, and not those methods' own minima or saddles. RPBE has no dispersion term, so can put a state that dispersion binds, as it does a large adsorbed molecule, far too high.", "search": "Paths were searched with the potential PET-MAD (PET-MAD-S 1.6, learned from r²SCAN without spin), with D3(BJ) added. From 2 choices of reacting atoms it relaxed 122 poses with the bonds half made, tried to climb from 4 of them to saddles, and drove the bonds from 10 other starts, and found 13 paths, repeats included. The choices were of these sorts: with Cl pulled along the terrace; with Cl pulled off the terrace. 6 of the lowest paths were then tried in DFT. The record gives the lowest, preferring those without side reactions. Each saddle has a negative curvature in DFT, and was followed down on both sides. A lower path, or another reaction altogether, may exist. Beside those counts, a second search from 21 new starts, with another learned potential, offered DFT two further paths. Lastly, a learned potential tried 238 hops, turns and uptakes, in search of a lower route, with any minima that the terrace's symmetry or an exchange of like atoms relates taken as one. That gave none.", "zero_point_terms": "They are harmonic, from the vibrations of 8 atoms at and around the reacting bonds, with all the others held.", "warnings": "The optimiser's points go through the program's interface for dynamics, which can warn of a trajectory's energy whenever the search jumps to an unrelated structure. A real change of electronic state at a given structure shows against its single point, and is then listed as a doubt."}, "known_errors": ["This sort of step hasn't been checked against measurements. In a related check of 14 measured bonds of H, O, Cl and I atoms to metals, r²SCAN+rVV10 overbound by a mean 12% (28% in the four with a halogen), where RPBE erred by 5%.", "In 25 such steps whose site and path were searched again, from other seeds and harder, the barrier moved by a mean 0.09 eV (16%). It fell by 0.1 to 0.2 eV in four, and rose by 0.1 to 0.5 eV in six. ", "Energies are electronic ones, extrapolated to no smearing, with no zero-point, thermal or entropy terms and no spin–orbit coupling. They hold for this slab and coverage, and the slab's size wasn't varied for this case.", "The adatom stands for one that a step edge, an ion or earlier etching has supplied, and the cost of making it isn't included. Real metals often etch through a thicker reacted layer, or as dimers and trimers, which weren't calculated."], "doubts": ["The leaving molecule has an open shell, for which semilocal DFT without spin–orbit coupling is less sure. That bears only on the energies to the gas."], "reacting_bonds": {"mechanism_searched": "The adatom binds one more Cl, which may also stay bound to the terrace. The path ends at the adsorbed ReCl, if that has a minimum, and the desorption is then given only as an energy.", "bonds_to_form": ["Re65–Cl66"], "bonds_free_to_break_or_stay": ["Re50–Cl66", "Re49–Cl66", "Re61–Cl66"]}, "outcome": "Three saddles were found on the path. The step's largest rise is from the path's end to the products apart. At the path's end the new ligand is clear of the terrace.", "values": [{"quantity": "barrier", "definition": "The energy of saddle 3 less that of the surface before the step. It's the path's largest rise from a minimum to a later saddle.", "eV": {"r²SCAN+rVV10": 0.65, "rev-vdW-DF2": 0.61, "RPBE": 0.57}, "agreement": "The slab's 2 methods with dispersion span 0.04 eV, or 6% of r²SCAN+rVV10's value.", "zero_point_term_to_add_eV": {"r²SCAN+rVV10": -0.02}}, {"quantity": "reverse barrier", "definition": "The energy of saddle 3 less that of the path's end. It's the largest such rise on the way back from the path's end, from a minimum that has the new bond, and before any clearly lower one that lacks it.", "eV": {"r²SCAN+rVV10": 0.86, "rev-vdW-DF2": 0.85, "RPBE": 1.2}, "agreement": "The slab's 2 methods with dispersion span 0.01 eV, or 1% of r²SCAN+rVV10's value.", "zero_point_term_to_add_eV": {"r²SCAN+rVV10": -0.01}}, {"quantity": "largest rise", "definition": "Each method's own largest rise from one state to a later one, between the reactants and the products, among the states that it calculated. In r²SCAN+rVV10 it's from the path's end to the products apart.", "eV": {"r²SCAN+rVV10": 6.84, "rev-vdW-DF2": 7.29, "RPBE": 6.14}, "agreement": "The slab's 2 methods with dispersion span 0.45 eV, or 7% of r²SCAN+rVV10's value.", "zero_point_term_to_add_eV": {"r²SCAN+rVV10": -0.03}}, {"quantity": "reaction energy", "definition": "The energy of the products apart less that of the surface before the step. It's negative where the step releases energy. The surface after was relaxed from this path's end, and may not be in its lowest form.", "eV": {"r²SCAN+rVV10": 6.63, "rev-vdW-DF2": 7.04, "RPBE": 5.5}, "agreement": "The slab's 2 methods with dispersion agree on the sign, and span 0.41 eV, or 6% of r²SCAN+rVV10's value. RPBE, without dispersion, has the same sign as r²SCAN+rVV10.", "zero_point_term_to_add_eV": {"r²SCAN+rVV10": -0.04}}, {"quantity": "reaction energy before anything leaves", "definition": "The energy of the path's end less that of the surface before the step. The path's end may not be the adsorbed product's lowest form.", "eV": {"r²SCAN+rVV10": -0.21, "rev-vdW-DF2": -0.24, "RPBE": -0.64}, "agreement": "The slab's 2 methods with dispersion agree on the sign, and span 0.03 eV, or 14% of r²SCAN+rVV10's value. RPBE, without dispersion, has the same sign as r²SCAN+rVV10.", "zero_point_term_to_add_eV": {"r²SCAN+rVV10": -0.01}}, {"quantity": "desorption energy of what leaves", "definition": "The energy of the products apart less that of the path's end. It includes the surface's relaxation afterwards, and no barrier to it was searched for. The path's end may not be the adsorbed product's lowest form.", "eV": {"r²SCAN+rVV10": 6.84, "rev-vdW-DF2": 7.29, "RPBE": 6.14}, "agreement": "The slab's 2 methods with dispersion agree on the sign, and span 0.45 eV, or 7% of r²SCAN+rVV10's value. RPBE, without dispersion, has the same sign as r²SCAN+rVV10.", "zero_point_term_to_add_eV": {"r²SCAN+rVV10": -0.03}}], "rate_constants": {"about": "log₁₀ of rates in s⁻¹ over one saddle at one site, by harmonic transition-state theory. Each takes its method's energies, and r²SCAN+rVV10's quantum vibrations of the atoms that the zero-point terms cover, with those under 50 cm⁻¹ raised to that. The spread is that of the methods with dispersion. It isn't the whole error, since tunnelling, other paths, anharmonic motion and the other atoms' entropy are left out. None is given where a barrier is too low for the theory, or from a molecule that the method binds by under 3kT. They haven't been checked against measurements, and aren't rates of growth or etching.", "tables": [{"of": "From the surface before the step over saddle 3. The products lie above this saddle, so the whole step can be far slower.", "rates": [{"celsius": 25, "log10_per_second": {"r²SCAN+rVV10": 2.3, "rev-vdW-DF2": 2.9, "RPBE": 3.6}, "spread_in_decades": 0.6}, {"celsius": 250, "log10_per_second": {"r²SCAN+rVV10": 6.9, "rev-vdW-DF2": 7.3, "RPBE": 7.7}, "spread_in_decades": 0.4}, {"celsius": 600, "log10_per_second": {"r²SCAN+rVV10": 9.4, "rev-vdW-DF2": 9.6, "RPBE": 9.9}, "spread_in_decades": 0.2}]}, {"of": "Backwards from the path's end over saddle 3.", "rates": [{"celsius": 25, "log10_per_second": {"r²SCAN+rVV10": -2.1, "rev-vdW-DF2": -1.9, "RPBE": -7.9}, "spread_in_decades": 0.2}, {"celsius": 250, "log10_per_second": {"r²SCAN+rVV10": 4.1, "rev-vdW-DF2": 4.2, "RPBE": 0.8}, "spread_in_decades": 0.1}, {"celsius": 600, "log10_per_second": {"r²SCAN+rVV10": 7.4, "rev-vdW-DF2": 7.5, "RPBE": 5.5}, "spread_in_decades": 0.1}]}]}, "notes": ["A separate search found no form of the adsorbed product that lies more than 0.05 eV below the path's end in r²SCAN+rVV10."], "states": {"about": "All of these are r²SCAN+rVV10's, unless a key names another method. An atom's number is its place in the cell, and a bonded neighbour is any atom within about 1.3 times the sum of the covalent radii, which at a saddle can be a mere contact. Energies count from the surface before the step, with any arriving gas far away. An imaginary wavenumber is from DFT's curvature along a direction that the optimiser's model gave, so its size is a lower limit. Atoms' moments are Hirshfeld's. Where a molecule has no bound empty level, its LUMO is a state of its box. A d band's centre is taken from 10 eV below the Fermi level to 5 eV above. The dipole is the whole cell's, and is positive where its positive end is on top.", "in_order": [{"state": "the surface before the step", "is": "a minimum", "energy_eV": 0.0, "lengths_Å": {"Re65–Cl66": 4.79, "Re50–Cl66": 2.51, "Re49–Cl66": 2.49, "Re61–Cl66": 2.49}, "bonded_neighbours_Å": {"Re49": "Cl66 2.49, 9 Re at 2.64 to 2.87", "Re50": "Cl66 2.51, 9 Re at 2.63 to 2.86", "Re61": "Cl66 2.49, 9 Re at 2.64 to 2.87", "Re65": "Re56 2.39, Re55 2.40, Re51 2.40", "Cl66": "Re61 2.49, Re49 2.49, Re50 2.51"}, "bader_charges_e": {"Re49": 0.06, "Re50": 0.12, "Re61": 0.06, "Re65": -0.19, "Cl66": -0.56}, "work_function_eV": 4.46, "d_band_centres_from_the_fermi_level_eV": {"Re49": -0.79, "Re50": -0.91, "Re61": -0.79, "Re65": -0.84}, "dipole_e_Å": 0.49}, {"state": "the path's start", "is": "a minimum", "energy_eV": 0.0, "lengths_Å": {"Re65–Cl66": 4.8, "Re50–Cl66": 2.51, "Re49–Cl66": 2.49, "Re61–Cl66": 2.49}}, {"state": "saddle 1", "is": "a saddle", "energy_eV": 0.33, "lengths_Å": {"Re65–Cl66": 4.41, "Re50–Cl66": 2.52, "Re49–Cl66": 3.31, "Re61–Cl66": 2.46}, "angles_deg": {"Re50–Cl66–Re65": 55, "Re49–Cl66–Re65": 102, "Re61–Cl66–Re65": 119}, "imaginary_wavenumber_per_cm": 85, "bonded_neighbours_Å": {"Re49": "9 Re at 2.61 to 2.81", "Re50": "Cl66 2.52, 9 Re at 2.64 to 2.79", "Re61": "Cl66 2.46, 9 Re at 2.67 to 2.81", "Re65": "Re56 2.39, Re55 2.39, Re51 2.40", "Cl66": "Re61 2.46, Re50 2.52"}, "bader_charges_e": {"Re49": -0.03, "Re50": 0.13, "Re61": 0.09, "Re65": -0.18, "Cl66": -0.56}, "work_function_eV": 4.57, "dipole_e_Å": 0.42}, {"state": "intermediate 1", "is": "a minimum", "energy_eV": 0.19, "lengths_Å": {"Re65–Cl66": 4.26, "Re50–Cl66": 2.58, "Re49–Cl66": 3.8, "Re61–Cl66": 2.5}, "other_bonds_since_the_reactants": "Re62–Cl66 formed"}, {"state": "saddle 2", "is": "a saddle", "energy_eV": 0.57, "lengths_Å": {"Re65–Cl66": 3.24, "Re50–Cl66": 2.55, "Re49–Cl66": 4.45, "Re61–Cl66": 3.5}, "angles_deg": {"Re50–Cl66–Re65": 80, "Re49–Cl66–Re65": 103, "Re61–Cl66–Re65": 131}, "imaginary_wavenumber_per_cm": 55, "bonded_neighbours_Å": {"Re49": "9 Re at 2.62 to 2.76", "Re50": "Cl66 2.55, 9 Re at 2.63 to 2.84", "Re61": "9 Re at 2.59 to 2.77", "Re65": "Re56 2.35, Re55 2.39, Re51 2.44", "Cl66": "Re62 2.49, Re50 2.55, Re51 2.83"}, "bader_charges_e": {"Re49": -0.06, "Re50": 0.09, "Re61": -0.04, "Re65": -0.14, "Cl66": -0.56}, "work_function_eV": 4.54, "dipole_e_Å": 0.44, "other_bonds_since_the_reactants": "Re51–Cl66 and Re62–Cl66 formed"}, {"state": "intermediate 2", "is": "a minimum", "energy_eV": 0.55, "lengths_Å": {"Re65–Cl66": 3.14, "Re50–Cl66": 2.56, "Re49–Cl66": 4.56, "Re61–Cl66": 3.63}, "other_bonds_since_the_reactants": "Re51–Cl66 and Re62–Cl66 formed"}, {"state": "saddle 3", "is": "a saddle", "energy_eV": 0.65, "lengths_Å": {"Re65–Cl66": 2.64, "Re50–Cl66": 2.81, "Re49–Cl66": 4.87, "Re61–Cl66": 4.11}, "angles_deg": {"Re50–Cl66–Re65": 85, "Re49–Cl66–Re65": 102, "Re61–Cl66–Re65": 128}, "imaginary_wavenumber_per_cm": 89, "bonded_neighbours_Å": {"Re49": "9 Re at 2.62 to 2.76", "Re50": "9 Re at 2.62 to 2.82, Cl66 2.81", "Re61": "9 Re at 2.60 to 2.78", "Re65": "Re55 2.36, Re56 2.37, Re51 2.49, Cl66 2.64", "Cl66": "Re51 2.58, Re65 2.64, Re50 2.81, Re62 2.91"}, "bader_charges_e": {"Re49": -0.07, "Re50": 0.03, "Re61": -0.06, "Re65": -0.01, "Cl66": -0.57}, "work_function_eV": 4.58, "dipole_e_Å": 0.42, "other_bonds_since_the_reactants": "Re51–Cl66 and Re62–Cl66 formed"}, {"state": "the path's end", "is": "a minimum", "energy_eV": -0.21, "lengths_Å": {"Re65–Cl66": 2.26, "Re50–Cl66": 5.22, "Re49–Cl66": 7.06, "Re61–Cl66": 7.06}, "bonded_neighbours_Å": {"Re49": "9 Re at 2.62 to 2.77", "Re50": "9 Re at 2.62 to 2.77", "Re61": "9 Re at 2.62 to 2.77", "Re65": "Cl66 2.26, Re51 2.43, Re56 2.43, Re55 2.43", "Cl66": "Re65 2.26"}, "bader_charges_e": {"Re49": -0.07, "Re50": -0.02, "Re61": -0.07, "Re65": 0.3, "Cl66": -0.53}, "work_function_eV": 5.5, "dipole_e_Å": -0.12}, {"state": "the surface after the step", "is": "a minimum", "bonded_neighbours_Å": {"Re49": "9 Re at 2.63 to 2.75", "Re50": "9 Re at 2.63 to 2.75", "Re61": "9 Re at 2.63 to 2.75"}, "bader_charges_e": {"Re49": -0.08, "Re50": -0.08, "Re61": -0.08}, "work_function_eV": 5.12, "dipole_e_Å": 0.11}, {"state": "the leaving gas", "is": "a molecule of ReCl", "lengths_Å": {"Re65–Cl66": 2.35}, "bonded_neighbours_Å": {"Re65": "Cl66 2.35", "Cl66": "Re65 2.35"}, "bader_charges_e": {"Re65": 0.61, "Cl66": -0.61}, "moments_muB": {"molecule": 6.0, "Re65": 5.67, "Cl66": 0.33}, "homo_lumo_gap_eV": {"r²SCAN+rVV10": 1.72}}]}, "structures": {"about": "Positions in Å of the reacting groups and the atoms that hold them, with the vacuum along +z. The minima and saddles are r²SCAN+rVV10's. The slab is periodic in its plane, so two bonded atoms may be printed a cell apart.", "the path's start": "Re49 1.44 0.76 12.66; Re50 0.00 3.24 12.63; Re51 -1.42 5.52 12.71; Re55 1.42 5.52 12.71; Re56 0.00 8.03 12.71; Re61 -1.44 0.76 12.66; Re62 -2.78 3.18 12.59; Re65 0.00 6.38 14.44; Cl66 0.00 1.59 14.52", "saddle 1": "Re49 1.40 0.78 12.60; Re50 -0.01 3.19 12.65; Re51 -1.44 5.54 12.71; Re55 1.42 5.51 12.71; Re56 0.00 8.02 12.71; Re61 -1.40 0.79 12.70; Re62 -2.77 3.18 12.59; Re65 0.00 6.36 14.43; Cl66 -0.79 2.03 14.74", "saddle 2": "Re49 1.38 0.79 12.60; Re50 0.03 3.14 12.64; Re51 -1.46 5.56 12.70; Re55 1.44 5.54 12.71; Re56 0.00 8.04 12.72; Re61 -1.37 0.76 12.59; Re62 -2.79 3.14 12.66; Re65 0.03 6.43 14.43; Cl66 -1.42 3.55 14.70", "saddle 3": "Re49 1.37 0.79 12.61; Re50 0.02 3.17 12.61; Re51 -1.45 5.58 12.70; Re55 1.47 5.52 12.69; Re56 -0.02 8.02 12.73; Re61 -1.38 0.77 12.61; Re62 -2.76 3.16 12.61; Re65 0.15 6.38 14.45; Cl66 -1.27 4.20 14.88", "the path's end": "Re49 1.37 0.79 12.62; Re50 0.00 3.20 12.59; Re51 -1.44 5.52 12.72; Re55 1.44 5.52 12.72; Re56 0.00 8.02 12.72; Re61 -1.37 0.79 12.62; Re62 -2.76 3.16 12.60; Re65 0.00 6.35 14.49; Cl66 0.00 6.36 16.75"}, "run_times": ["search for an adatom's site with the learned potential PET-MAD and D3(BJ), 2 runs (66 atoms): 226 to 353 s each on 16 vCPUs (AMD EPYC).", "r²SCAN+rVV10 relaxation, with the learned potential PET-MAD choosing the steps, 8 runs (64 to 66 atoms): 118 to 417 s each on 16 vCPUs (AMD EPYC, Intel Xeon).", "r²SCAN+rVV10 single point, with a search for lower electronic states, 15 runs (64 to 66 atoms): 402 to 2,102 s each on 16 vCPUs (AMD EPYC, Intel Xeon, Intel Xeon Platinum 8259CL).", "r²SCAN+rVV10 relaxations of a molecule in the DFT code, from several shapes and spins (2 atoms): 1,989 s on 8 vCPUs (Intel Xeon).", "search for the step's paths with the learned potential PET-MAD and D3(BJ) (66 atoms): 1,293 s on 16 vCPUs (AMD EPYC).", "starts for a second search with the learned potential PET-MAD and D3(BJ) (66 atoms): 193 s on 8 vCPUs (AMD EPYC).", "searches for saddles and their ends with a learned potential, and not DFT, 6 runs (66 atoms): 26 to 60 s each on one shared H100.", "single points on a second search's paths with the learned potential PET-MAD and D3(BJ) (66 atoms): 37 s on 4 vCPUs (AMD EPYC).", "r²SCAN+rVV10 search for saddles and their ends in the DFT code, with the learned potential PET-MAD choosing the steps (66 atoms): 4,531 s on 16 vCPUs (Intel Xeon).", "r²SCAN+rVV10 relaxation of a molecule in the DFT code, with the learned potential PET-MAD choosing the steps, 3 runs (2 atoms): 114 to 309 s each on 8 vCPUs (Intel Xeon).", "r²SCAN+rVV10 single point of a molecule in the DFT code, with a search for lower electronic states, 3 runs (2 atoms): 77 to 324 s each on 8 vCPUs (Intel Xeon).", "rev-vdW-DF2 single point of a molecule in the DFT code, with a search for lower electronic states (2 atoms): 56 s on 8 vCPUs (Intel Xeon).", "RPBE single point of a molecule in the DFT code, with a search for lower electronic states (2 atoms): 37 s on 8 vCPUs (Intel Xeon).", "rev-vdW-DF2 single point, with a search for lower electronic states, 2 runs (66 atoms): 465 to 629 s each on 16 vCPUs (Intel Xeon).", "RPBE single point, with a search for lower electronic states, 2 runs (66 atoms): 252 to 502 s each on 16 vCPUs (Intel Xeon).", "rev-vdW-DF2 single points on 5 structures in the DFT code, with a search for lower electronic states (66 atoms): 1,327 s on 16 vCPUs (AMD EPYC).", "RPBE single points on 5 structures in the DFT code, with a search for lower electronic states (66 atoms): 1,044 s on 16 vCPUs (AMD EPYC).", "r²SCAN+rVV10 force constants by finite differences in the DFT code, 6 runs (64 to 66 atoms): 1,123 to 2,377 s each on 16 vCPUs (AMD EPYC, Intel Xeon).", "r²SCAN+rVV10 force constants by finite differences in the DFT code (2 atoms): 190 s on 8 vCPUs (Intel Xeon).", "relaxations with a learned potential, and not DFT (66 atoms): 1 s on one shared H100."]}